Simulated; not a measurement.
{"formula": "Er3Ru2Ge3", "space_group": "Cmcm", "property": "Bader charges", "method": {"name": "r²SCAN, with Bader's analysis of the density", "program": "our DFT code", "known_error": "In our tests on ten compounds of lanthanides with 4f in the core, our DFT code's charge on the lanthanide was 0.03 to 0.08 e higher than VASP's, and no other element's differed by more."}, "notes": ["Sites are numbered by element in the order of the structure's list, and are given only where an element's atoms differ by 0.05 e or more.", "A Bader charge is not an oxidation state: in a salt it's usually smaller, and in an alloy it also counts how the atoms share the space.", "Our own script averages the atoms' charges, and gives any maximum of the density on a bond between two like atoms of a non-metal or metalloid to those atoms.", "Electrons between the atoms, as in an electride, count as an atom's unless the density has a maximum there.", "The remaining notes are on the crystal's structure and ground state.", "Er is calculated as trivalent, with its 4f electrons held in the core, so their moment and levels are left out. Its PAW file is pslibrary's, regenerated with an added f projector that was set by agreement with VASP."], "structure": {"cell": {"a": 4.221, "b": 10.698, "c": 13.786}, "sites": [["Er", "4c", 0, 0.1472, 0.25], ["Er", "8f", 0, 0.4211, 0.1125], ["Ru", "8f", 0, 0.2869, 0.5824], ["Ge", "4c", 0, 0.8372, 0.25], ["Ge", "8f", 0, 0.1157, 0.0407]], "relaxed_in": "r²SCAN", "starting_structure": "a calculated one from the Materials Project"}, "values": {"mean_charges_e": {"Er": 1.55, "Ru": -1.03, "Ge": -0.87}, "charges_of_unlike_sites_e": {"Ge1": -1.5, "Ge2": -0.55}, "mean_basin_volumes_Å3": {"Er": 16.4, "Ru": 21.5, "Ge": 21.1}}, "ground_state": {"method": "r²SCAN", "program": "our DFT code", "energy_above_hull_meV_per_atom": 0, "magnetic_order_without_4f_moments": "none"}, "run_times": {"this_property": ["Our DFT code, r²SCAN single point with Bader charges (16 atoms, 288 k-points): 24 s on 16 vCPUs (AMD EPYC)."]}}